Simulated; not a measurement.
{"formula": "Cu2CdGeTe2Se2", "space_group": "C2", "property": "point defect", "of": {"defect": "Li on Cd's site"}, "method": {"name": "HSE06 supercell at one k-point, with the atoms held where r²SCAN+rVV10 left them after a search in PBEsol, and corrected for its size", "program": "VASP 6.6.1, with our DFT code for the band gap and the permittivities, and pydefect 0.10.1 for the correction"}, "notes": ["Charges from +1 to −1 were calculated, in a supercell of 48 atoms whose images lie 11.0 Å apart. There, at one mean-value k-point, away from Γ, VASP relaxed eight defect structures with PBEsol, and then, with r²SCAN+rVV10, the best at each charge that the defect held. A relaxation stops, often at its first step in the second functional, once it is predicted to gain under 4 meV more in the first or 8 meV in the second, and that gain is counted. One that runs out of steps may have up to 50 meV left. The size correction (after Kumagai and Oba) uses a static permittivity of 12.5 to 13.6 by axis, from our DFT code's perturbation theory with r²SCAN. That functional gives this crystal a direct gap of only 0.20 eV, so the permittivity is a rough one, from a coarse k-mesh that avoids the points of high symmetry.", "Only the nearest neighbours are listed, so longer bonds may be left out.", "A shallow level's depth isn't the hybrid's own, since the model takes its mass and permittivity from the study in r²SCAN.", "The remaining notes are on the crystal's structure and ground state.", "The ground state's two gaps alone don't show whether spin–orbit coupling has inverted the bands.", "r²SCAN+rVV10 puts Cu's and Ag's filled d levels too high, so such a compound's gap is typically 0.6 to 1.1 eV too narrow, and can close."], "caution": "Some of these results are doubtful; see the notes after them.", "structure": {"cell": {"a": 12.835, "b": 5.953, "c": 5.943, "beta": 116.65}, "sites": [["Cu", "4c", 0.2498, 0, 0.2764], ["Cd", "2a", 0, 0.4912, 0], ["Ge", "2b", 0, 0.0285, 0.5], ["Te", "4c", 0.1401, 0.7749, 0.8708], ["Se", "4c", 0.1336, 0.2421, 0.3976]], "relaxed_in": "r²SCAN+rVV10", "starting_structure": "a calculated one from the Open Quantum Materials Database"}, "values": {"host_band_gap_eV": 0.79, "stable_charges": [0, -1], "transition_levels": [{"charges": "0/-1", "above_valence_band_eV": 0.04, "below_conduction_band_eV": 0.75, "kind": "shallow acceptor"}]}, "ground_state": {"method": "r²SCAN+rVV10", "program": "our DFT code", "energy_above_hull_meV_per_atom": 21, "magnetic_order": "none"}, "notes_on_the_results": {"notes": ["VASP then ran HSE06 on two of the defect's structures and on the perfect cell, with the atoms held. Those are the states that were stable in r²SCAN or might become so, and the hybrid hasn't tested any other charge. The valence-band top is the perfect cell's highest level, moved by r²SCAN's step from its k-point to the true top, and the gap of 0.8 eV is HSE06's by our DFT code. These values leave out spin–orbit coupling, which narrows the ground state's gap by 0.07 eV.", "As the Fermi level rises through the gap, the defect's charge goes from 0 to −1. (0/−1) is shallow: no deeper state of its hole was found, and a hydrogen-like model with a calculated band mass of 0.49 free-electron masses binds it by roughly 0.038 eV. No positive state was found to be stable in the gap.", "Counting from the valence-band top, the study from r²SCAN+rVV10's energies, in the same gap, has (0/−1) shallow, about 0.038 eV from the valence-band top by a hydrogen-like model.", "At a charge of −1, it has 2 Se at 2.55 Å and 2 Te at 2.78 Å, where Cd had 2 Se at 2.66 Å and 2 Te at 2.81 Å.", "In HSE06 some of the charge is in a band at a charge of 0, so that state is left out.", "These further numbers aren't settled. A state at a charge of 0 isn't counted, since some of the charge is in a band. If it is counted, then by HSE06's own states, at 0 and −1, (0/−1) lies 0.07 eV above the valence-band top. The energy of so spread a hole depends on the cell. At its one k-point, the perfect crystal's highest filled level lies 0.21 eV below the valence-band top, and the hole gains up to 0.11 eV by exchange with itself."], "on_the_method": {"known_error": "Only two deep acceptors' levels were checked, which were 0.06 and 0.13 eV deeper than measured."}}, "run_times": {"this_property": ["Our DFT code, r²SCAN single point, 2 runs (8 atoms): 12 s (48 k-points) and 20 s (200 k-points) on 4 vCPUs (AMD EPYC).", "Our DFT code, r²SCAN single point with band energies (8 atoms, 135 k-points, bands at 179 k-points): 12 s on 16 vCPUs (Intel Xeon).", "Our DFT code, r²SCAN single point with band energies (8 atoms, 135 k-points, bands at 5 k-points): 14 s on 4 vCPUs (AMD EPYC).", "Our DFT code, HSE06 single point with band energies, 2 runs (8 atoms, 75 k-points): 2.1 min (bands at 1 k-point) and 2.5 min (bands at 5 k-points) on 16 vCPUs (AMD EPYC).", "Our DFT code, HSE06 single point (8 atoms, 75 k-points): 99 s on 16 vCPUs (AMD EPYC).", "Our DFT code, r²SCAN single point with band energies (8 atoms, 5×5×5 k-mesh, bands at 4 k-points): 20 s on 4 vCPUs (AMD EPYC).", "Our DFT code, r²SCAN DFPT permittivity and Born charges with their ground state (8 atoms, 42 k-points): 3.2 min on 16 vCPUs (AMD EPYC).", "Our DFT code, r²SCAN DFPT Γ-point phonons with their ground state (8 atoms, 42 k-points): 15 min on 16 vCPUs (AMD EPYC).", "pydefect, finite-size charge corrections, 8 runs: 2 s each on 4 vCPUs (AMD EPYC), summing to 16 s.", "Its runs, timed or not, include those on the perfect crystal, and the semilocal search for the defect's structures."]}}